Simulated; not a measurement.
{"reaction": "TiCl4(AsH3) → TiCl4 + AsH3", "what": "Loss of AsH3 from (arsine)tetrachlorotitanium as a neutral molecule, in the gas", "ligands": {"AsH3": "arsine"}, "about": "Each species is calculated as one uncharged molecule in vacuum, in its lowest form found, whatever its form in a real solid, liquid or vapour. Molecules are chosen to fill series, and some have never been made.", "series": ["Loss of AsH3 from MCl4(AsH3) as a neutral molecule, in the gas", "Loss of L from TiCl4L as a neutral molecule, in the gas", "Loss of AsH3 from Ti(AsH3)Z4 as a neutral molecule, in the gas"], "method": {"program": "The DFT code, in Gaussian basis sets, with all electrons and scalar relativity (X2C).", "structures": "Shapes, conformers and spins were searched with the learned potential OrbMol-v2. The lowest few of each spin were then relaxed in PBE0-D3(BJ), which also gave the harmonic vibrations. That used x2c-TZVPPall on C and H, and the energies' basis on other atoms.", "energies": "Single points on those structures, each with a search for lower electronic states, in x2c-TZVPPall (quadruple zeta from K on) with added diffuse functions, and with no counterpoise correction. Open shells are unrestricted, and so is a singlet where that lowers it. Each species has the spin that is lowest in ωB97M-V, which is the main method. ωB97M(2) is a double hybrid.", "CCSD(T)": "On restricted Hartree–Fock orbitals, in x2c-TZVPPall, plus MP2's change on going to x2c-QZVPPall with added diffuse functions. Hf to Hg instead have cc-pwCVTZ-PP and cc-pwCVQZ-PP, with core potentials. The valence is correlated, with any shells just under it, and the rest is frozen. It isn't extrapolated to a complete basis.", "thermal_terms": "An ideal gas at 1 bar, of rigid rotors with PBE0-D3(BJ)'s unscaled harmonic vibrations. The entropy of modes under about 100 cm⁻¹ is damped by Grimme's formula. Only one conformer counts, so entropies and free energies of floppy molecules are rough. All the methods share these terms, and the spin–orbit shift.", "charges_and_bond_orders": "Intrinsic charges and spin populations come from the DFT code's own form of intrinsic atomic orbitals, and bond orders are Wiberg–Mayer indices in similar orbitals.", "spin_orbit_coupling": "Only degenerate radicals' first-order lowering is counted, from their PBE0 orbitals, or for a free atom from the DFT code's built-in PBE atom."}, "check_against_measurements": "This reaction counts as unchecked, as the check had too few cases like it. On 25 measured binding enthalpies of neutral ligands (mostly CO on transition metals, and amines and ethers on group 13), ωB97M-V is off by a mean of 13 kJ/mol (12%), and misses the marks that were set beforehand.", "check_of_the_search": "Of 139 random reactions that were searched again, with 2.5 times the effort and other random starts, 0 of 263 species and 2 of 32 saddles came out over 4 kJ/mol lower. The largest fall in a barrier was 41 kJ/mol (13%). The reaction enthalpies moved by a mean of 0.1 kJ/mol (0.04%). That leaves out 1 whose repeat hadn't ended.", "products_less_reactants": {"enthalpy_at_298_K_kJ_per_mol": {"ωB97M-V": 2.9, "PBE0-D3(BJ)": 11.1, "r²SCAN-D4": 3.2, "ωB97M(2)": 7.1, "CCSD(T)": 4.4}, "agreement": "The 5 values leave its sign open, as at least one is within 4 kJ/mol of zero. They span 8 kJ/mol.", "its_parts_kJ_per_mol": {"ωB97M-V electronic energy": 9.1, "spin–orbit shift": 0.0, "PBE0-D3(BJ) zero-point energy": -5.8, "heating to 298 K": -0.4}, "PBE0-D3(BJ)_entropy_at_298_K_J_per_mol_K": 133, "ωB97M-V_Gibbs_energy_at_1_bar_kJ_per_mol": {"298 K": -37, "500 K": -65, "700 K": -93}, "D3(BJ)_dispersion's_part_of_PBE0's_value_kJ_per_mol": 15.0}, "the_broken_bond_in_PBE0-D3(BJ)": {"ligand": "AsH3", "distances_Å": {"Ti–As": 2.856}, "bond_order": 0.31, "relaxed_force_constant_N_per_m": 25, "ligand's_intrinsic_charge_e": 0.15, "ligand's_Bader_charge_e": 0.12, "electronic_energy_to_part_the_unrelaxed_fragments_kJ_per_mol": 50, "their_relaxation_afterwards_kJ_per_mol": {"the rest": -27, "the ligand": -5}}, "ceilings_on_the_rate": {"method": "A rough ceiling, as no path was searched: the equilibrium constant, times the rate at which the two products would rejoin if every collision of hard spheres 5 Å across did so, and at most kT/h. A barrier to rejoining, a change of spin or the need to line up makes the real rate lower, perhaps by powers of ten. It's the forward rate alone, in the high-pressure limit, so a small molecule at a reactor's pressure can be far slower, and a surface far faster. The rates aren't checked against measurements, and an error of 10 kJ/mol changes one 8-fold at 300 °C. The methods share their entropies, whose error can be tenfold too, and isn't in the spread.", "200 °C": "In every method it's at the cap that kT/h sets, 10^13.0 per s, so the energies don't limit it.", "300 °C": "In every method it's at the cap that kT/h sets, 10^13.1 per s, so the energies don't limit it.", "400 °C": "In every method it's at the cap that kT/h sets, 10^13.1 per s, so the energies don't limit it."}, "species": [{"species": "TiCl4(AsH3)", "name": "(arsine)tetrachlorotitanium", "formula": "H3AsCl4Ti", "spin": "singlet", "starts_relaxed": {"by the learned potential": 32, "by DFT, until clearly higher": 5}, "in_PBE0-D3(BJ)": {"bonds_to_the_centre": [{"ligand": "Cl", "count": 3, "distances_Å": {"Ti–Cl": 2.2}, "bond_order": 0.99, "relaxed_force_constant_N_per_m": 208, "ligand's_intrinsic_charge_e": -0.33}, {"ligand": "Cl", "count": 1, "distances_Å": {"Ti–Cl": 2.184}, "bond_order": 1.05, "relaxed_force_constant_N_per_m": 233, "ligand's_intrinsic_charge_e": -0.3}, {"ligand": "AsH3", "count": 1, "distances_Å": {"Ti–As": 2.856}, "bond_order": 0.31, "relaxed_force_constant_N_per_m": 25, "ligand's_intrinsic_charge_e": 0.15}], "angles_degrees": {"As–Ti–Cl": [81, 180], "Cl–Ti–Cl": [99, 117]}, "centre's_charge_e": {"intrinsic": 1.15, "Bader": 2.06}, "dipole_moment_D": 3.54, "highest_filled_level_eV": -8.19, "orbital_gap_eV": 4.68, "zero_point_energy_kJ_per_mol": 78.3, "entropy_at_298_K_J_per_mol_K": 441, "strongest_harmonic_infrared_bands_[cm⁻¹,km/mol]": [[448, 241], [476, 284], [894, 118], [2248, 97], [2274, 71]], "atoms_Å": "Ti 0.000 0.000 0.000; Cl -1.036 -1.380 1.365; Cl -1.118 1.761 -0.697; Cl -0.043 -1.199 -1.825; Cl 2.176 0.215 0.240; As 0.057 1.568 2.386; H 0.748 1.043 3.616; H 0.700 2.930 2.376; H -1.232 1.973 3.052"}}, {"species": "TiCl4", "name": "titanium tetrachloride", "formula": "Cl4Ti", "spin": "singlet", "starts_relaxed": {"by the learned potential": 16, "by DFT, until clearly higher": 3}, "in_PBE0-D3(BJ)": {"bonds_to_the_centre": [{"ligand": "Cl", "count": 4, "distances_Å": {"Ti–Cl": 2.163}, "bond_order": 1.08, "relaxed_force_constant_N_per_m": 269, "ligand's_intrinsic_charge_e": -0.29}], "angles_degrees": {"Cl–Ti–Cl": [109]}, "centre's_charge_e": {"intrinsic": 1.18, "Bader": 2.06}, "dipole_moment_D": 0.0, "highest_filled_level_eV": -9.63, "orbital_gap_eV": 5.93, "zero_point_energy_kJ_per_mol": 15.2, "entropy_at_298_K_J_per_mol_K": 351, "strongest_harmonic_infrared_bands_[cm⁻¹,km/mol]": [[509, 438]], "atoms_Å": "Ti 0.000 0.000 0.000; Cl 1.561 -1.172 -0.932; Cl 0.659 2.050 0.199; Cl -0.437 -0.809 1.957; Cl -1.782 -0.070 -1.223"}}, {"species": "AsH3", "name": "arsine", "formula": "H3As", "smiles": "[AsH3]", "spin": "singlet"}], "run_times": ["search over shapes, conformers and spins, with the learned potential OrbMol-v2, 3 runs (4 to 9 atoms): 17 to 54 s each on 4 vCPUs (AMD EPYC).", "PBE0-D3(BJ) relaxations and vibrations, in the DFT code (9 atoms): 505 s on 8 vCPUs (AMD EPYC).", "single points in four functionals, with PBE0's charges and bond orders, in the DFT code (9 atoms): 74 s on 8 vCPUs (AMD EPYC).", "PBE0-D3(BJ) relaxations and vibrations, in the DFT code, 2 runs (4 to 5 atoms): 25 to 136 s each on 4 vCPUs (AMD EPYC).", "single points in four functionals, with PBE0's charges and bond orders, in the DFT code, 2 runs (4 to 5 atoms): 11 to 36 s each on 4 vCPUs (AMD EPYC).", "CCSD(T) in a triple-zeta basis, and MP2 in a quadruple-zeta one, in the DFT code (9 atoms): 130 s on 16 vCPUs (AMD EPYC).", "CCSD(T) in a triple-zeta basis, and MP2 in a quadruple-zeta one, in the DFT code (5 atoms): 25 s on 8 vCPUs (AMD EPYC).", "CCSD(T) in a triple-zeta basis, and MP2 in a quadruple-zeta one, in the DFT code (4 atoms): 5 s on 4 vCPUs (AMD EPYC).", "PBE0-D3(BJ) single points of the two unrelaxed fragments, in the DFT code (5 atoms): 12 s on 4 vCPUs (AMD EPYC)."]}